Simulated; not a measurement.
{"formula": "Sr2BiGaO5", "space_group": "Cmc2_1", "property": "effective masses", "method": {"name": "r²SCAN without spin–orbit coupling or phonons, as the bare bands' conductivity masses, averaged over each edge's carriers at 300 K", "program": "The DFT code and BoltzTraP2 26.3.1"}, "notes": ["A carrier's mass is the harmonic mean over directions.", "The distance to the next band is the least at one k-point, among the states within 0.1 eV of the edge.", "Spin–orbit coupling on its heavy atoms can change the masses markedly.", "Coordinates of k are in the reciprocal axes of the conventional cell.", "The remaining notes are on the crystal's structure and ground state.", "With spin–orbit coupling a gap in r²SCAN is usually too narrow, so it needn't be nearer the real one than the gap without."], "caution": "Some of these results are doubtful; see the notes after them.", "values": {"electron_mass_mₑ": 0.76, "electron_masses_by_direction_mₑ": {"along a": 0.52, "along c": 0.88, "along b": 1.2}, "electron_density_of_states_mass_mₑ": 0.78, "effective_density_of_conduction_states_at_300_K_per_cm3": 1.7e+19, "conduction_bottom_at": "zone-boundary point k = (0, 1, 0)", "distance_to_the_next_conduction_band_eV": 0.4, "hole_mass_mₑ": 4.1, "hole_masses_by_direction_mₑ": {"along a": 2.1, "along c": 4.2, "along b": 44}, "hole_density_of_states_mass_mₑ": 7.9, "effective_density_of_valence_states_at_300_K_per_cm3": 5.6e+20, "valence_top_at": "near k = (0.31, 0, 0)", "distance_to_the_next_valence_band_eV": 0.0}, "structure": {"cell": {"a": 3.373, "b": 16.669, "c": 9.763}, "sites": [["Sr", "4a", 0, 0.0988, 0], ["Sr", "4a", 0, 0.1102, 0.3818], ["Bi", "4a", 0, 0.2252, 0.6716], ["Ga", "4a", 0, 0.4487, 0.2302], ["O", "4a", 0, 0.0391, 0.6419], ["O", "4a", 0, 0.293, 0.0156], ["O", "4a", 0, 0.3473, 0.3149], ["O", "4a", 0, 0.356, 0.6802], ["O", "4a", 0, 0.4957, 0.8923]], "relaxed_in": "r²SCAN", "starting_structure": "a calculated one from the Alexandria database"}, "ground_state": {"method": "r²SCAN", "program": "dft", "energy_above_hull_meV_per_atom": 105, "magnetic_order": "none"}, "notes_on_the_results": {"notes": ["The remaining notes are on the crystal's structure and ground state.", "Without spin–orbit coupling, a wide gap in r²SCAN of an oxide of Bi is typically within about 10% of the measured edge of absorption."], "on_the_method": {"known_error": "We have no test on bands as narrow as its holes', whose masses depend strongly on the functional, and whose real carriers often hop as small polarons."}}, "run_times": {"this_property": ["r²SCAN single point with band energies, 5 runs (18 atoms, 40 k-points): from 15 s (bands at 54 k-points) to 53 s (bands at 320 k-points) on 16 vCPUs, summing to 3.0 min.", "r²SCAN single point with band energies, 2 runs (18 atoms, 40 k-points): 13 s (bands at 1 k-point) and 18 s (bands at 6 k-points) on 4 vCPUs (AMD EPYC).", "BoltzTraP2, band interpolation and Boltzmann transport (18 atoms, 4 bands, 557 irreducible k-points): 17 s on 4 vCPUs (AMD EPYC).", "Together these used 52 vCPU-minutes."]}}